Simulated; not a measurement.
{"formula": "BaSrZrO4", "space_group": "I4mm", "property": "second-order optical susceptibility", "method": {"name": "r²SCAN perturbation theory to third order, for the electrons at low frequency with the ions held", "program": "The DFT code, with our own scripts for the figures over directions", "known_error": "In our tests on 17 crystals with gaps over 1.5 eV in r²SCAN, a main entry was typically 15% from the one measured with infrared light and at worst 3 times it, in NaNO₂, and small entries were far rougher."}, "notes": ["The response has local fields but no excitons, and keeps r²SCAN's own gap, which is about 3.7 eV on its k-mesh, though a mesh can miss the band edges.", "d is half of χ⁽²⁾, in Voigt's notation with x, y and z along a, b and c. Symmetry, and Kleinman's at low frequency, gives the entries that aren't listed, and all change sign in the inverted crystal.", "A powder's d is Kurtz and Perry's root mean square over orientations, which ignores phase matching. The largest d is a size, without its sign.", "Miller's ratio is the powder's d over the cube of the mean linear susceptibility.", "The remaining notes are on the crystal's structure and ground state.", "The gap in r²SCAN is typically 20 to 30% too narrow, by our tests."], "caution": "Some of these results are doubtful; see the notes after them.", "structure": {"cell": {"a": 4.159, "c": 13.121}, "sites": [["Ba", "2a", 0, 0, 0], ["Sr", "2a", 0, 0, 0.2942], ["Zr", "2a", 0, 0, 0.6505], ["O", "2a", 0, 0, 0.4868], ["O", "2a", 0, 0, 0.8095], ["O", "4b", 0, 0.5, 0.1544]], "relaxed_in": "r²SCAN", "starting_structure": "a calculated one from the Alexandria database"}, "values": {"powder_d_pm_per_V": 0.51, "largest_d_with_pump_and_harmonic_polarised_alike_pm_per_V": 1.15, "light_polarised_for_that_d": "along c", "d_pm_per_V": {"d33": -1.15, "d31": 0.35}, "refractive_indices_for_light_polarised": {"across c": 1.996, "along c": 2.027}, "miller_ratio_pm_per_V": 0.018}, "ground_state": {"method": "r²SCAN", "program": "dft", "energy_above_hull_meV_per_atom": 48, "magnetic_order": "none"}, "notes_on_the_results": {"notes": ["A polar vibration, at 19 cm⁻¹, is too near zero to tell whether the crystal would distort."]}, "run_times": {"this_property": ["r²SCAN DFPT Raman tensors and χ⁽²⁾ with their ground state (7 atoms, 4×4×4 k-mesh, 6×6×6 k-mesh for the density and further k-points of its own for the field's response): 39 s on 16 vCPUs (Intel Xeon)."]}}